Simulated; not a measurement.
{"formula": "La3Ge4Si2", "space_group": "C2/m", "property": "optical response and colour of a metal", "method": {"name": "r²SCAN", "program": "dft", "known_error": "In our tests on 21 metals, its reflectance near 633 nm missed the measured one by 4 percentage points in the median, but by 19 to 28 in copper, TiN and AuAl₂, and in an earlier test by 38 in VN."}, "notes": ["The spectrum is that of independent particles, without local fields or spin–orbit coupling. The free electrons' damping isn't calculated, but taken as 0.1 eV. The transitions between bands are smeared by 0.1 eV, and their lifetimes, which would smooth peaks and dips, are left out.", "A reflectance is a flat surface's at normal incidence, and the colour is that of its mirror reflection in daylight. They and ε are means over polarisations. The film is free-standing and has that mean ε, and the sunlight is AM1.5G. The sphere is far smaller than the wavelength, and a value for a range is a mean over photon energy.", "r²SCAN misplaces the f levels of La, so the transitions from or to them are unreliable.", "The lowest plasmon is taken as the first energy at which ε₁ rises through zero with an ε₂ under 2, or under 5 if that zero is sharp. The strongest peak of energy loss can lie far higher. Over 8 eV ε₁ often grazes zero, so the plasmon can be many eV wide, and another zero could have counted. Its energy hasn't been tested against measurement."], "values": {"unscreened_plasma_energy_of_free_electrons_eV": 4.89, "least_unscreened_plasma_energy_over_polarisations_eV": 3.37, "polarisation_of_plasmon_and_onset": "in the direction in which the crystal conducts best", "lowest_plasmon_eV": 13.7, "interband_onset_eV": null, "reflectance_percent": {"450 nm": 51, "550 nm": 63, "633 nm": 65, "650 nm": 66}, "permittivity_at_633_nm": {"ε1": -13, "ε2": 20}, "interband_ε2": {"0.5 eV": 46, "0.75 eV": 35, "1 eV": 37, "1.25 eV": 37, "1.5 eV": 32, "2 eV": 19, "3 eV": 9.9, "5 eV": 7.3}, "plasmonic_quality_−ε1/ε2_at_633_nm": 0.62, "colour_CIELAB": {"L*": 83, "a*": -2, "b*": 10, "C*": 10}, "sunlight_absorbed_by_an_opaque_piece_percent": 37, "daylight_through_a_10_nm_film_percent": 28, "width_of_hyperbolic_range_eV": 0.0, "absorption_of_a_small_sphere_in_water_um2_per_um3": {"400 to 700 nm": 18, "700 to 1350 nm": 4.3}, "mean_interband_ε2_from_800_to_2500_nm": 36}, "structure": {"cell": {"a": 11.473, "b": 4.342, "c": 8.531, "beta": 98.88}, "sites": [["La", "2a", 0, 0, 0], ["La", "4i", 0.3357, 0, 0.3358], ["Ge", "4i", 0.0702, 0, 0.3949], ["Ge", "4i", 0.2644, 0, 0.9243], ["Si", "4i", 0.4027, 0, 0.7339]], "relaxed_in": "r²SCAN", "starting_structure": "a calculated one from the Alexandria database"}, "ground_state": {"method": "r²SCAN", "program": "dft", "energy_above_hull_meV_per_atom": 69, "magnetic_order": "none"}, "notes_on_the_results": {"notes": ["The free electrons' plasma energy is 4.89 eV (5.9 along b, 5.0 at 37° from c and 3.4 at 45° from a). The plasmon is given for light polarised in the direction in which the crystal conducts best. With the transitions between bands, the lowest plasmon lies at 13.70 eV, where that polarisation's ε₁ rises through zero and ε₂, with the free electrons' part, is 0.29.", "Up to 8 eV, the mean ε₂ of the transitions between bands has local peaks of 13 at 3.8 eV and 7.1 at 6.2 eV. For light polarised in the direction in which the crystal conducts best, the ε₂ of the transitions between bands is already over 1 at 0.3 eV, the lowest energy that is looked at, so no onset is given. A clear window, in which it stays under 1 just above the plasmon, is looked for only where the plasmon lies under 5 eV.", "At 633 nm, by axis, ε is −20 + 23i along b, −18 + 23i at 29° from c and 0.71 + 15i at 38° from a. Depending on the polarisation, the reflectance runs from 48 to 75%, a contrast of 27 points.", "Between 0.5 and 5 eV, a small sphere of it in water absorbs with its most prominent peak at 2.92 eV, where its cross-section for each volume is 30 μm² per μm³ and ε is −3.4 + 8.6i for the polarisation that absorbs most. By 5 eV that cross-section has risen further, to 70. The sphere's plasmon needs ε₁ near −3.5 and a small ε₂.", "From 0.88 eV to 4.09 eV, ε₁ is negative for one polarisation and positive for another, and that is the widest of several such stretches. But to count as hyperbolic it has to be larger in size than ε₂ in both, and no such range is 0.05 eV wide. Within that stretch it comes nearest at 2.40 eV, where ε is −13 + 11i along b and 3.6 + 13i at 39° from a."]}, "run_times": {"this_property": ["r²SCAN single point with independent-particle optics (9 atoms, 300 k-points, 145 bands, k·p interpolation between the k-points): 2.5 min on 4 vCPUs (AMD EPYC)."]}}